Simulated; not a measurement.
{"material": "amorphous Hf₈₀Zr₁₁Al₉ oxide", "family": "amorphous high-κ oxides", "design": {"base": "Hf", "second": "Al", "second_percent": 9, "third": "Zr", "third_percent": 11, "fourth": null, "fourth_percent": 0, "nitrogen": 0}, "nominal_atomic_percent": {"Al": 3.05, "Hf": 27.07, "O": 66.16, "Zr": 3.72}, "method": "One cell of this glass, which learned potentials quenched from the melt and DFT then relaxed. One cell's values scatter about the glass's. Springs kept the hot anions from pairing. So fast a quench leaves more disorder than a real glass has, and the composition may really crystallise or unmix. VASP then calculated the cells in r²SCAN+rVV10 at one k-point, without spin. A cell counts as relaxed if no force is over 0.15 eV/Å. A learned potential proposes how the ions follow a strain or a field, and directions in which it slides are pinned. That can leave one cell's modulus a fifth too high. The moduli are Voigt's averages, an upper bound. Neighbours are counted within 1.32 times the cation's usual distance to its three nearest anions, and their means are over the cations. The mean bond length averages each kind of bond's median. The formation energy is from the elements' crystals and molecules, whose runs had their own cutoff and k-meshes, with no correction. The electrons' responses are plain r²SCAN's. The spectrum is of independent electrons on a finer mesh, with the empty bands raised by HSE06's shift. Tauc's line is fitted where α is 30,000 to 200,000 per cm, and no gap is given where it ends well below the cells' lowest transitions. The index is at 633 nm, from ε∞ in a finite field, with that spectrum's dispersion.", "check_against_measurements": {"summary": "Against measurements on dense films and bulk glasses of oxides and oxynitrides, this method's mean error, and its root-mean-square error in a change, were: density 1% low and 5% (45 cases); Young's modulus 18% low and 21% (29 cases); index 1% high and 3% (34 cases); dielectric constant κ 3% low and 37% (76 cases); Tauc gap 13% low and 23% (31 cases, and 1 with no value). Over amorphous materials of all sorts, they were 1% high and 2% for 50 bond lengths, and 1% high and 13% for 53 coordination numbers. No formation energy or thermal conductivity was compared.", "properties": {"density": {"bar": "met", "least_change_taken_as_resolved": "12%"}, "Young's modulus": {"bar": "missed, with an error in a change of 21% (23% among films), against a bar of 11% and 64% for predicting no change", "least_change_taken_as_resolved": "26%"}, "refractive index": {"bar": "missed, with an error in a change of 4.1% among films, against a bar of 3.5% and 19% for predicting no change", "least_change_taken_as_resolved": "7%"}, "dielectric constant κ": {"bar": "missed, with an error in a change of 37% (45% among films), against a bar of 15% and 90% for predicting no change", "least_change_taken_as_resolved": "57%"}, "Tauc gap": {"bar": "missed, with an error in a change of 23%, against a bar of 9% and 39% for predicting no change", "least_change_taken_as_resolved": "26%"}, "mean bond length": {"bar": "missed, with an error in a change of 2.7% among films, against a bar of 2% and 22% for predicting no change", "least_change_taken_as_resolved": "4%"}, "mean coordination number": {"bar": "missed, with an error in a change of 13% (15% among films), against a bar of 10% and 69% for predicting no change", "least_change_taken_as_resolved": "17%"}}}, "atoms_in_the_cell": {"Al": 2, "Hf": 27, "O": 65, "Zr": 4}, "density_g_per_cm3": 8.459, "youngs_modulus_gpa": 146.607, "mean_coordination": 6.273, "mean_bond_length_angstrom": 2.085, "formation_energy_ev_per_atom": -3.687, "static_dielectric_constant": 17.719, "refractive_index": 2.059, "tauc_gap_ev": 5.368, "bulk_modulus_gpa": 152.408, "shear_modulus_gpa": 54.717, "electronic_dielectric_constant": 4.119, "hse06_gap_between_levels_at_gamma_ev": 5.307, "failures": [], "structure_from_the_learned_potential": {"cubic_cell_side_angstrom": 10.753, "positions_angstrom": {"Al": [[0.677, 9.446, 1.15], [2.238, 10.191, 3.755]], "Hf": [[10.401, 7.744, 3.35], [4.53, 4.305, 5.133], [1.51, 4.235, 3.136], [9.979, 5.948, 0.957], [10.433, 1.581, 8.608], [7.44, 5.728, 3.831], [2.831, 1.976, 7.785], [7.578, 9.496, 4.474], [4.535, 5.706, 1.592], [1.36, 7.545, 8.591], [7.92, 0.334, 1.247], [10.476, 9.509, 5.982], [7.93, 0.541, 7.217], [4.569, 7.562, 4.528], [9.425, 8.979, 9.991], [7.549, 3.789, 6.799], [7.3, 5.982, 9.654], [5.948, 8.545, 1.201], [7.644, 2.299, 3.803], [3.234, 9.729, 6.708], [0.17, 2.038, 5.219], [9.014, 6.894, 7.093], [5.585, 8.529, 8.467], [5.653, 1.368, 9.211], [4.385, 4.858, 8.523], [1.915, 4.495, 0.008], [7.032, 3.428, 0.806]], "O": [[9.068, 2.802, 5.16], [1.616, 0.723, 8.9], [1.873, 3.738, 8.91], [6.424, 1.698, 2.233], [3.391, 0.516, 3.036], [4.965, 8.602, 6.538], [2.698, 6.071, 7.968], [3.46, 3.412, 3.686], [6.629, 7.704, 4.476], [0.946, 4.114, 5.111], [0.812, 6.14, 10.323], [4.832, 9.093, 10.443], [5.399, 5.618, 3.598], [10.17, 8.397, 8.113], [3.337, 3.745, 6.707], [5.711, 4.743, 6.96], [4.298, 2.811, 8.915], [10.276, 8.065, 1.254], [6.478, 2.027, 7.446], [1.458, 8.81, 6.793], [9.981, 0.626, 6.553], [4.509, 7.775, 2.445], [9.929, 10.523, 0.801], [0.908, 0.036, 4.802], [0.112, 6.065, 7.535], [1.696, 0.168, 0.93], [2.332, 2.774, 1.185], [0.728, 2.313, 3.289], [6.852, 9.846, 2.538], [3.747, 5.286, 10.467], [8.817, 2.474, 7.82], [9.052, 1.633, 2.325], [2.636, 5.428, 1.933], [6.442, 3.479, 4.927], [6.561, 10.384, 8.427], [7.237, 1.604, 10.562], [3.021, 0.868, 6.163], [10.392, 2.37, 10.371], [7.486, 7.725, 8.297], [8.434, 4.787, 0.31], [7.604, 9.336, 0.14], [0.861, 2.554, 7.079], [6.277, 4.183, 9.786], [5.396, 6.595, 8.947], [8.217, 5.549, 5.626], [9.007, 7.004, 10.177], [1.075, 8.952, 10.171], [4.364, 0.936, 0.183], [8.665, 6.771, 2.687], [8.352, 9.319, 6.363], [0.371, 5.976, 3.02], [9.437, 9.557, 3.929], [7.277, 0.633, 5.095], [8.315, 5.202, 8.074], [3.265, 9.108, 4.719], [1.261, 9.034, 2.797], [10.116, 7.546, 5.375], [3.532, 6.067, 5.24], [7.747, 4.071, 2.714], [3.165, 8.704, 8.615], [5.182, 3.813, 1.495], [6.274, 6.633, 0.776], [0.276, 4.14, 1.356], [4.069, 0.263, 8.388], [9.194, 0.002, 8.903]], "Zr": [[2.947, 10.311, 10.069], [1.446, 4.683, 7.016], [0.307, 1.746, 1.334], [4.063, 1.964, 1.986]]}}, "structure_relaxed_by_dft": {"cubic_cell_side_angstrom": 10.722, "positions_angstrom": {"Al": [[0.658, 9.418, 1.127], [2.235, 10.15, 3.73]], "Hf": [[10.361, 7.732, 3.33], [4.513, 4.275, 5.112], [1.497, 4.218, 3.127], [9.97, 5.927, 0.95], [10.387, 1.575, 8.576], [7.417, 5.713, 3.827], [2.817, 1.978, 7.76], [7.541, 9.454, 4.487], [4.522, 5.691, 1.596], [1.373, 7.528, 8.572], [7.887, 0.318, 1.242], [10.457, 9.476, 5.987], [7.889, 0.548, 7.18], [4.538, 7.519, 4.543], [9.336, 8.936, 9.932], [7.526, 3.794, 6.778], [7.292, 5.963, 9.658], [5.91, 8.524, 1.234], [7.62, 2.286, 3.795], [3.238, 9.712, 6.682], [0.191, 2.016, 5.203], [8.989, 6.895, 7.09], [5.559, 8.512, 8.47], [5.634, 1.373, 9.189], [4.364, 4.846, 8.493], [1.935, 4.479, 0.015], [7.033, 3.406, 0.806]], "O": [[9.052, 2.767, 5.137], [1.595, 0.721, 8.871], [1.917, 3.758, 8.87], [6.391, 1.672, 2.231], [3.419, 0.481, 3.03], [4.973, 8.577, 6.514], [2.703, 6.071, 7.93], [3.45, 3.374, 3.666], [6.605, 7.657, 4.471], [0.94, 4.083, 5.09], [0.843, 6.126, 10.307], [4.808, 9.07, 10.432], [5.37, 5.596, 3.605], [10.161, 8.399, 8.072], [3.322, 3.73, 6.68], [5.679, 4.74, 6.916], [4.283, 2.813, 8.886], [10.218, 8.052, 1.234], [6.446, 2.035, 7.416], [1.475, 8.78, 6.777], [9.949, 0.626, 6.536], [4.478, 7.743, 2.458], [9.881, 10.495, 0.775], [0.91, 0.016, 4.787], [0.1, 6.053, 7.533], [1.676, 0.175, 0.932], [2.333, 2.763, 1.174], [0.725, 2.289, 3.27], [6.836, 9.807, 2.553], [3.762, 5.286, 10.436], [8.781, 2.482, 7.788], [9.007, 1.654, 2.289], [2.627, 5.402, 1.925], [6.432, 3.479, 4.907], [6.524, 10.368, 8.393], [7.221, 1.588, 10.527], [3.001, 0.879, 6.122], [10.383, 2.4, 10.318], [7.51, 7.775, 8.378], [8.417, 4.772, 0.326], [7.548, 9.296, 0.144], [0.847, 2.56, 7.071], [6.274, 4.152, 9.755], [5.414, 6.569, 8.888], [8.219, 5.532, 5.611], [9.04, 6.941, 10.111], [1.107, 8.913, 10.147], [4.354, 0.946, 0.175], [8.634, 6.753, 2.671], [8.322, 9.271, 6.363], [0.368, 5.96, 3.004], [9.395, 9.532, 3.928], [7.237, 0.626, 5.085], [8.26, 5.213, 8.046], [3.245, 9.064, 4.706], [1.252, 9.002, 2.771], [10.094, 7.53, 5.361], [3.465, 6.022, 5.207], [7.717, 4.059, 2.714], [3.188, 8.678, 8.583], [5.185, 3.807, 1.492], [6.26, 6.625, 0.78], [0.276, 4.12, 1.36], [4.043, 0.274, 8.357], [9.147, 0.002, 8.868]], "Zr": [[2.93, 10.28, 10.041], [1.445, 4.686, 6.983], [0.297, 1.748, 1.319], [4.072, 1.957, 1.996]]}}, "run_times": ["melt and quench on the learned potential PET-MAD-S 1.6 (with VASP's single points, to correct its pressure), 6 runs (98 to 103 atoms): 5,572 to 10,737 s each on 4 vCPUs (AMD EPYC, Intel Xeon).", "r²SCAN+rVV10 relaxation in VASP, 6 runs (98 to 103 atoms): 286 to 463 s each on 16 vCPUs (AMD EPYC, Intel Xeon).", "r²SCAN response to a field in VASP, 4 runs (98 to 103 atoms): 1,055 to 2,575 s each on 16 vCPUs (AMD EPYC, Intel Xeon).", "r²SCAN+rVV10 force constants in VASP, 4 runs (98 to 103 atoms): 808 to 1,071 s each on 16 vCPUs (AMD EPYC).", "r²SCAN+rVV10 elastic constants in VASP, 5 runs (98 to 103 atoms): 805 to 1,424 s each on 16 vCPUs (AMD EPYC).", "HSE06 levels in VASP, 4 runs (98 to 103 atoms): 205 to 630 s each on 16 vCPUs (AMD EPYC).", "r²SCAN optical spectrum in VASP, 4 runs (98 to 103 atoms): 458 to 2,298 s each on 16 vCPUs (AMD EPYC, Intel Xeon).", "r²SCAN+rVV10 elastic constants in VASP, with no result: 928 s on 16 vCPUs (AMD EPYC)."]}